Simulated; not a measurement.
{"formula": "BaCuTeF", "space_group": "P4/nmm", "property": "an insulator's quasiparticle gap, as photoemission measures it", "method": {"name": "G₀W₀, starting from the crystal as relaxed in r²SCAN", "program": "dft", "settings": {"start": "PBE"}, "as_run": ["G₀W₀ from PBE, by the DFT code, on the structure that r²SCAN relaxed in the DFT code, with the screening's full dependence on frequency and without spin–orbit coupling or phonons."], "by_quantity": ["band gap, least direct gap: G₀W₀ from PBE"], "in_general": "One step of many-body perturbation theory corrects a starting functional's band edges for screened exchange and correlation. Excitons, phonons and spin–orbit coupling, which usually lower absorption edges, are left out. Started from r²SCAN it averaged 0.1 eV above 24 simple solids' measured gaps, and started from HSE06 0.3, scattering by 0.2. Those tests extrapolated the basis, where this calculation takes the DFT code's correction for it, and their errors needn't hold where compact d or f levels form a band edge. The DFT code calculates the quasiparticle levels. Our own scripts extrapolate them in k-points, apply the DFT code's correction for the incomplete basis, interpolate the corrections onto the crystal's denser bands, and for heavy atoms may estimate spin–orbit coupling from its effect in r²SCAN.", "caveats": ["One step of GW depends on its start. From PBE it usually leaves gaps too narrow, most with shallow filled d levels, or where it more than doubles PBE's gap."]}, "notes": ["G₀W₀ from PBE, by the DFT code, on the structure that r²SCAN relaxed in the DFT code, with the screening's full dependence on frequency and without spin–orbit coupling or phonons."], "caution": "Some of these results are doubtful; see the notes after them.", "values": {"band_gap_by_G₀W₀_from_PBE_in_eV": 2.09, "least_direct_gap_by_G₀W₀_from_PBE_in_eV": 2.09, "excess_of_the_least_direct_gap_over_the_band_gap_by_G₀W₀_from_PBE_in_eV": 0}, "structure": {"origin_choice": 2, "cell": {"a": 4.422, "c": 9.415}, "sites": [["Ba", "2c", 0.25, 0.25, 0.3433], ["Cu", "2a", 0.75, 0.25, 0], ["Te", "2c", 0.25, 0.25, 0.8401], ["F", "2b", 0.75, 0.25, 0.5]], "relaxed_in": "r²SCAN", "starting_structure": "a calculated one from the Materials Project"}, "notes_on_the_results": {"notes": ["Band gap by G₀W₀: 2.09 eV, direct, at Γ. Other k-points, in another valley or along a flat band, lie so near an edge in energy that whether the gap is direct is too close to tell. Taken at face value, the valence band is 0.01 eV lower at Z than at Γ.", "In PBE, G₀W₀'s two edge states lie 0.95 eV apart. With bare exact exchange in place of PBE's exchange and correlation they would lie 8.3 eV apart, so screening takes back 6.2 eV. The quasiparticles' weights Z are 0.74 at the top and 0.78 at the bottom.", "Convergence: 64 k-points, with the screening and the empty bands cut off at 100 eV, give an unconverged 1.72 eV between the final edge states. Extrapolating the mesh, from 32 and 64 points, changes that by 0.00 eV. The DFT code's own correction for the incomplete basis, taken from two further runs on that finer mesh, one without it and one with it and with the program's own choice of bands and screening cutoff, changes those states' separation by +0.38 eV. The numerical error is about ±0.25 eV, mostly from the basis. That error's share from the basis isn't measured for this crystal, but is taken as 40% of the correction, and at least 0.25 eV.", "The compact d levels of Cu converge very slowly with the basis in GW, so where they form a band edge, the gap rests on the DFT code's correction for that basis, and may be off by a few tenths of an eV. Spin–orbit coupling narrows r²SCAN's gap by 0.16 eV."], "on_the_method": {"caveats": ["The compact d levels of Cu converge very slowly with the basis in GW, so where they form a band edge, the gap rests on the DFT code's correction for that basis, and may be off by a few tenths of an eV.", "The numerical error is about ±0.25 eV, mostly from the basis. That error's share from the basis isn't measured for this crystal, but is taken as 40% of the correction, and at least 0.25 eV."], "uncertainty_of_the_calculation": {"band gap": "0.25 eV"}}}, "run_times": {"this_calculation": ["G₀W₀@PBE quasiparticle energies with their ground state (8 atoms, 32 k-points, 470 bands, 100 eV screening cutoff): 2.6 min on 4 vCPUs (AMD EPYC).", "G₀W₀@PBE quasiparticle energies with their ground state (8 atoms, 64 k-points, 470 bands, 100 eV screening cutoff): 2.8 min on 16 vCPUs (AMD EPYC).", "G₀W₀@PBE quasiparticle energies without the basis correction, with their ground state (8 atoms, 64 k-points, 470 bands, 100 eV screening cutoff): 49 s on 4 vCPUs (Intel Xeon).", "G₀W₀@PBE quasiparticle energies with the basis correction, with their ground state (8 atoms, 64 k-points, 299 bands, 100 eV screening cutoff): 70 s on 4 vCPUs (Intel Xeon).", "r²SCAN single point with band energies (8 atoms, 75 k-points, bands at 11 k-points): 5 s on 4 vCPUs (AMD EPYC).", "r²SCAN+SOC single point with band energies (8 atoms, 75 k-points, with a search for the band edges over many further k-points): 6 s on 16 vCPUs (AMD EPYC).", "Together these used 66 vCPU-minutes."]}}